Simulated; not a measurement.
{"formula": "C12H26Cl2N6O12Pd", "space_group": "P-1", "property": "refractive index and optical absorption", "method": {"name": "r²SCAN+rVV10 by independent particles, moved to HSE06's gap, without excitons, local fields, phonons or spin–orbit coupling", "program": "dft", "known_error": "In our tests on three crystals of molecules or rare-gas atoms the refractive index was 6 to 9% too high, partly because their relaxed cells are denser than the measured ones."}, "notes": ["If this gap lies between the filled and the empty d levels of Pd, excitations within that shell can absorb light far below it.", "The onsets rest on HSE06's gap, which is too narrow in such crystals, and leave out excitons, which lower a real edge and so take back much of that error, or reverse it. In our two tests, that gap lay 0.3 and 0.4 eV above the measured edge of absorption.", "Coordinates of k are in the reciprocal axes of the conventional cell.", "The remaining notes are on the crystal's structure and ground state.", "In a crystal of molecules, the gap in r²SCAN+rVV10 was typically 35 to 45% narrower than by G₀W₀ in our tests."], "structure": {"cell": {"a": 8.021, "b": 8.288, "c": 9.151, "alpha": 66.85, "beta": 68.17, "gamma": 69.98}, "sites": [["N", "2i", 0.024, 0.7304, 0.1267], ["N", "2i", 0.2807, 0.9322, 0.9117], ["N", "2i", 0.3583, 0.3005, 0.794], ["H", "2i", 0.0058, 0.3225, 0.9428], ["H", "2i", 0.0587, 0.261, 0.6305], ["H", "2i", 0.0747, 0.4601, 0.6502], ["H", "2i", 0.2513, 0.5065, 0.1561], ["H", "2i", 0.2503, 0.6927, 0.2087], ["H", "2i", 0.2995, 0.7017, 0.8578], ["H", "2i", 0.3159, 0.986, 0.6611], ["H", "2i", 0.3292, 0.9628, 0.9841], ["H", "2i", 0.3757, 0.4556, 0.4753], ["H", "2i", 0.3784, 0.2654, 0.4303], ["H", "2i", 0.4813, 0.6845, 0.9349], ["H", "2i", 0.4393, 0.7382, 0.5013], ["H", "2i", 0.5115, 0.9864, 0.7101], ["Pd", "1a", 0, 0, 0], ["C", "2i", 0.0965, 0.3134, 0.7033], ["C", "2i", 0.2225, 0.6533, 0.1207], ["C", "2i", 0.302, 0.232, 0.689], ["C", "2i", 0.3332, 0.7334, 0.947], ["C", "2i", 0.3607, 0.0269, 0.7378], ["C", "2i", 0.4126, 0.3088, 0.5115], ["O", "2i", 0.0812, 0.3274, 0.117], ["O", "2i", 0.1053, 0.8488, 0.6478], ["O", "2i", 0.1428, 0.226, 0.3749], ["O", "2i", 0.2037, 0.0162, 0.235], ["O", "2i", 0.3179, 0.4626, 0.7696], ["O", "2i", 0.4437, 0.1901, 0.8919], ["Cl", "2i", 0.0794, 0.1785, 0.2712]], "relaxed_in": "r²SCAN+rVV10", "starting_structure": "a measured one from the Crystallography Open Database"}, "values": {"refractive_index_at_long_wavelengths": 1.66, "electronic_permittivity": 2.77, "refractive_index_at_589_nm": 1.68, "refractive_index_at_589_nm_by_polarisation": {"at 15° from c": 1.64, "at 28° from a": 1.65, "at 46° from b": 1.75}, "birefringence_at_long_wavelengths": 0.102, "birefringence_at_589_nm": 0.113, "abbe_number": 52, "onset_of_direct_absorption_at_1_per_μm_eV": 4.92, "onset_above_band_gap_eV": 0.92, "onset_of_direct_absorption_at_10_per_μm_eV": 6.57, "direct_absorption_at_589_nm_per_μm": 0, "efficiency_of_an_ideal_solar_cell_0.5_μm_thick_by_direct_absorption_percent": 0.0}, "ground_state": {"method": "r²SCAN+rVV10", "program": "dft", "energy_above_hull_meV_per_atom": 561, "magnetic_order": "none"}, "notes_on_the_results": {"notes": ["Every transition is moved up by 1.55 eV, which makes the least direct gap 4.01 eV, as in HSE06. That is also its band gap, to within 0.02 eV.", "The transition across r²SCAN+rVV10's least direct gap, at the zone-boundary point k = (0.5, 0, 0), is forbidden or nearly so: its Kane energy 2|p|²/m is under 0.01 eV. The first transition at that point whose mean Kane energy is 1 eV or more lies 2.67 eV higher.", "Direct absorption that is under 1 per μm, but can still matter in a thick piece, begins at the least direct gap of 4.01 eV.", "The polarisations' onsets lie close together: their spread, from where one reaches 1 per μm to where all do, is 0.05 eV.", "Up to 11 eV, the mean ε₂, smoothed by 0.1 eV, has 6 peaks, of which the lowest in energy and the most prominent are 0.21 at 5.1 eV, 4.1 at 6.7 eV, 2.1 at 7.2 eV and 2.6 at 10.4 eV.", "The remaining notes are on the crystal's structure and ground state.", "Its volume ends 7% smaller than in the measured structure from which it began. The calculation leaves out thermal and zero-point expansion."]}, "run_times": {"this_property": ["HSE06 single point with band energies (59 atoms, 3×3×3 k-mesh, bands at 8 k-points): 21 s on 32 vCPUs (AMD EPYC).", "r²SCAN+rVV10 single point with independent-particle optics (59 atoms, 36 k-points, 240 bands, k·p interpolation between the k-points): 44 s on 16 vCPUs (AMD EPYC).", "r²SCAN+rVV10 single point with independent-particle optics (59 atoms, 36 k-points, 1 k-point for the optics, 79 empty bands): 35 s on 16 vCPUs (AMD EPYC).", "Together these used 32 vCPU-minutes."]}}